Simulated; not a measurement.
{"formula": "B4C", "space_group": "R-3m", "property": "band gap under pressure", "method": {"name": "r²SCAN, from cells of slightly less and more volume with the shape and atoms relaxed, at 0 K", "program": "dft", "known_error": "In our tests of r²SCAN on nine mostly stiff crystals without moments, the gap's dE/d ln V was on average 1.0 eV from the measured one and its dE/dP 7 meV per GPa, though a soft crystal's error per GPa can be many times that."}, "notes": ["The remaining notes are on the crystal's structure and ground state.", "A real form can lie above another if it is made at high pressure or temperature. DFT can also misrank two forms, as r²SCAN puts rutile above anatase, and hcp Co above bcc.", "The gap in r²SCAN is typically 20 to 30% too narrow, by our tests."], "caution": "Some of these results are doubtful; see the notes after them.", "structure": {"cell": {"a": 5.632, "c": 12.076}, "sites": [["B", "18h", 0.1079, 0.8921, 0.3861], ["B", "18h", 0.166, 0.834, 0.1404], ["C", "3a", 0, 0, 0], ["C", "6c", 0, 0, 0.1098]], "relaxed_in": "r²SCAN", "starting_structure": "a calculated one from the Alexandria database"}, "values": {"gap_slope_with_pressure_meV_per_GPa": -1.3, "gap_slope_with_log_volume_eV": 0.29, "least_direct_gap_slope_with_log_volume_eV": 0.63, "hydrostatic_bulk_modulus_GPa": 234}, "measured": ["Measured: bulk modulus 240 GPa (ceramic, 298 K, sample density 2514 kg/m3, ultrasonic).", "Measured: bulk modulus 234.9 GPa (ceramic, 298 K, ultrasonic).", "Measured: bulk modulus 253.7 GPa (298 K)."], "ground_state": {"method": "r²SCAN", "program": "dft", "energy_above_hull_meV_per_atom": 78, "band_gap_eV": 1.79, "magnetic_order": "none"}, "notes_on_the_results": {"notes": ["With 2% less and more volume (steps of 0.02 in ln V), and the shape and atoms relaxed, the pressure changes by +4.85 and −4.51 GPa, which is a bulk modulus of 234 GPa. Each 1% of volume changes a by 0.33% and c by 0.34%.", "The r²SCAN gap changes by −5 meV when squeezed and by +7 meV when stretched, so dE/d ln V is 0.29 eV and dE/dP is −1.3 meV per GPa.", "The least direct gap changes by −12 meV when squeezed and by +13 meV when stretched, so its dE/d ln V is 0.63 eV and its dE/dP is −2.7 meV per GPa.", "A slope of under 1 eV in the volume is within the method's error, so even its sign is unsure.", "The remaining notes are on the crystal's structure and ground state.", "The crystal lies 78 meV per atom above another structure of this formula, one from the Materials Project in space group Cm."]}, "run_times": {"this_property": ["r²SCAN relaxation in a fixed cell, 5 runs (15 atoms, 7×7×7 k-mesh): from 4 s (1 step) to 8 s (4 steps) on 16 vCPUs, summing to 27 s.", "r²SCAN single point with band energies, 3 runs (15 atoms, 80 k-points): from 5 s (bands at 53 k-points) to 7 s (bands at 46 k-points) on 4 vCPUs, summing to 18 s.", "Together these used 8.4 vCPU-minutes."]}}